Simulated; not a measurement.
{"formula": "CdIn2Te4", "space_group": "I-4", "property": "band gap under pressure", "method": {"name": "r²SCAN+rVV10, from cells of slightly less and more volume with the shape and atoms relaxed, at 0 K", "program": "dft", "known_error": "In our tests of r²SCAN on nine mostly stiff crystals without moments, the gap's dE/d ln V was on average 1.0 eV from the measured one and its dE/dP 7 meV per GPa, though a soft crystal's error per GPa can be many times that."}, "notes": ["The slopes leave out spin–orbit coupling, which can change them.", "The remaining notes are on the crystal's structure and ground state.", "The gap in r²SCAN+rVV10 is typically 20 to 30% too narrow, by our tests.", "With spin–orbit coupling a gap in r²SCAN+rVV10 is usually too narrow, so it needn't be nearer the real one than the gap without."], "caution": "Some of these results are doubtful; see the notes after them.", "values": {"gap_slope_with_pressure_meV_per_GPa": 23.1, "gap_slope_with_log_volume_eV": -0.66, "least_direct_gap_slope_with_log_volume_eV": -0.66, "hydrostatic_bulk_modulus_GPa": 28.6}, "structure": {"cell": {"a": 6.292, "c": 12.475}, "sites": [["Cd", "2a", 0, 0, 0], ["In", "2b", 0, 0, 0.5], ["In", "2c", 0, 0.5, 0.25], ["Te", "8g", 0.2236, 0.2721, 0.6376]], "relaxed_in": "r²SCAN+rVV10", "starting_structure": "a measured one from the Crystallography Open Database"}, "ground_state": {"method": "r²SCAN+rVV10", "program": "dft", "energy_above_hull_meV_per_atom": 0, "band_gap_eV": 1.34, "band_gap_with_spin_orbit_eV": 1.07, "magnetic_order": "none"}, "notes_on_the_results": {"notes": ["With 2% less and more volume (steps of 0.02 in ln V), and the shape and atoms relaxed, the pressure changes by +0.61 and −0.54 GPa, which is a bulk modulus of 28.6 GPa. Each 1% of volume changes a by 0.36% and c by 0.27%.", "The r²SCAN+rVV10 gap changes by +11 meV when squeezed and by −15 meV when stretched, so dE/d ln V is −0.66 eV and dE/dP is 23.1 meV per GPa.", "The gap stays direct, so the least direct gap has nearly the same slope.", "A slope of under 1 eV in the volume is within the method's error, so even its sign is unsure."]}, "run_times": {"this_property": ["r²SCAN+rVV10 relaxation in a fixed cell, 5 runs (7 atoms, 144 k-points): from 7 s (1 step) to 15 s (3 steps) on 16 vCPUs (AMD EPYC), summing to 58 s.", "r²SCAN+rVV10 single point with band energies, 3 runs (7 atoms, 36 k-points, bands at 37 k-points): 13 to 15 s each on 4 vCPUs (AMD EPYC), summing to 42 s.", "Together these used 18 vCPU-minutes."]}}